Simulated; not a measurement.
{"formula": "Zr6RhN", "space_group": "P-1", "property": "Bader charges", "method": {"name": "r²SCAN, with Bader's analysis of the density", "program": "our DFT code", "known_error": "In our tests on over 100 crystals, our DFT code's and VASP's mean charges of an element differed by 0.01 e in the median, and by about 0.3 e at most, in perchlorates, where our DFT code's match a calculation with all the electrons."}, "notes": ["Sites are numbered by element in the order of the structure's list, and are given only where an element's atoms differ by 0.05 e or more.", "A Bader charge is not an oxidation state: in a salt it's usually smaller, and in an alloy it also counts how the atoms share the space.", "Our own script averages the atoms' charges, and gives any maximum of the density on a bond between two like atoms of a non-metal or metalloid to those atoms.", "Electrons between the atoms, as in an electride, count as an atom's unless the density has a maximum there."], "values": {"mean_charges_e": {"Zr": 0.73, "Rh": -2.44, "N": -1.94}, "charges_of_unlike_sites_e": {"Zr1": 0.35, "Zr2": 0.82, "Zr3": 1.03}, "mean_basin_volumes_Å3": {"Zr": 19.0, "Rh": 29.6, "N": 11.9}}, "structure": {"cell": {"a": 5.098, "b": 5.726, "c": 5.866, "alpha": 97.5, "beta": 113.49, "gamma": 90.83}, "sites": [["Zr", "2i", 0.1066, 0.6351, 0.2402], ["Zr", "2i", 0.2616, 0.1773, 0.5168], ["Zr", "2i", 0.4359, 0.7095, 0.84], ["Rh", "1a", 0, 0, 0], ["N", "1h", 0.5, 0.5, 0.5]], "relaxed_in": "r²SCAN", "starting_structure": "a calculated one from the Alexandria database"}, "ground_state": {"method": "r²SCAN", "program": "our DFT code", "energy_above_hull_meV_per_atom": 70, "magnetic_order": "none"}, "run_times": {"this_property": ["Our DFT code, r²SCAN single point with Bader charges (8 atoms, 640 k-points): 24 s on 16 vCPUs (AMD EPYC)."]}}